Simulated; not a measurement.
{"formula": "Rb2Zn(N3)4", "space_group": "Pca2_1", "property": "band gap under pressure", "method": {"name": "r²SCAN, from cells of slightly less and more volume with the shape and atoms relaxed, at 0 K", "program": "dft", "known_error": "In our tests of r²SCAN on nine mostly stiff crystals without moments, the gap's dE/d ln V was on average 1.0 eV from the measured one and its dE/dP 7 meV per GPa, though a soft crystal's error per GPa can be many times that."}, "notes": ["The remaining notes are on the crystal's structure and ground state.", "r²SCAN makes azides too stable beside N₂. So an azide can seem stable though the real one would release energy by giving off N₂.", "The gap in r²SCAN is typically 20 to 30% too narrow, by our tests."], "caution": "Some of these results are doubtful; see the notes after them.", "values": {"gap_slope_with_pressure_meV_per_GPa": 4.6, "gap_slope_with_log_volume_eV": -0.07, "least_direct_gap_slope_with_log_volume_eV": 0.13, "hydrostatic_bulk_modulus_GPa": 15.2}, "structure": {"cell": {"a": 20.618, "b": 6.642, "c": 7.277}, "sites": [["Rb", "4a", 0.014, 0.1788, 0], ["Rb", "4a", 0.1959, 0.1811, 0.2398], ["Zn", "4a", 0.1294, 0.5581, 0.7659], ["N", "4a", 0.0493, 0.4396, 0.6534], ["N", "4a", 0.0553, 0.2232, 0.3989], ["N", "4a", 0.0533, 0.3304, 0.524], ["N", "4a", 0.0933, 0.8186, 0.2004], ["N", "4a", 0.1047, 0.8574, 0.736], ["N", "4a", 0.1077, 0.6762, 0.1189], ["N", "4a", 0.1227, 0.5275, 0.0371], ["N", "4a", 0.1338, 0.005, 0.7756], ["N", "4a", 0.1596, 0.1547, 0.8148], ["N", "4a", 0.2062, 0.5287, 0.6043], ["N", "4a", 0.2272, 0.6831, 0.5436], ["N", "4a", 0.2514, 0.8291, 0.983]], "relaxed_in": "r²SCAN", "starting_structure": "a calculated one from the Materials Project"}, "ground_state": {"method": "r²SCAN", "program": "dft", "energy_above_hull_meV_per_atom": 173, "band_gap_eV": 4.3, "magnetic_order": "none"}, "notes_on_the_results": {"notes": ["With 2% less and more volume (steps of 0.02 in ln V), and the shape and atoms relaxed, the pressure changes by +0.32 and −0.29 GPa, which is a bulk modulus of 15.2 GPa. Each 1% of volume changes a by 0.32%, b by 0.05% and c by 0.63%.", "The r²SCAN gap changes by +2 meV when squeezed and by −1 meV when stretched, so dE/d ln V is −0.07 eV and dE/dP is 4.6 meV per GPa.", "The least direct gap changes by −4 meV when squeezed and by +2 meV when stretched, so its dE/d ln V is 0.13 eV and its dE/dP is −8.6 meV per GPa.", "A slope of under 1 eV in the volume is within the method's error, so even its sign is unsure."]}, "run_times": {"this_property": ["r²SCAN relaxation in a fixed cell, 6 runs (60 atoms, 36 k-points): from 41 s (5 steps) to 3.2 min (8 steps) on 16 vCPUs, summing to 9.3 min.", "r²SCAN single point with band energies, 3 runs (60 atoms, 12 k-points, bands at 34 k-points): 49 to 69 s each on 16 vCPUs (Intel Xeon), summing to 2.9 min.", "Together these used 3.3 vCPU-hours."]}}